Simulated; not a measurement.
{"formula": "Ce2NiF10·8H2O", "space_group": "P2_1/c", "property": "effective masses", "method": {"name": "r²SCAN+U+rVV10 without spin–orbit coupling or phonons, as the bare bands' conductivity masses, averaged over each edge's carriers at 300 K", "program": "The DFT code and BoltzTraP2 26.3.1"}, "notes": ["The layers lie in the bc plane.", "A carrier's mass is the harmonic mean over directions.", "The distance to the next band is the least at one k-point, among the states within 0.1 eV of the edge.", "A density-of-states mass is that of one band with both spins which would hold as many carriers.", "The moments are held in their order, which a real crystal may have lost at 300 K. Another order, even of nearly the same energy, can halve or double a heavy mass.", "Values are capped at 50 mₑ. A heavier mass is only rough, and the interpolation's noise can make it far too light.", "These masses can depend strongly on the U, and with the same U two codes differed by a quarter in one of our tests. Real carriers in such a crystal may hop as small polarons, which are left out.", "Coordinates of k are in the reciprocal axes of the conventional cell.", "The remaining notes are on the crystal's structure and ground state.", "In our tests on five chlorides and bromides, the gap in r²SCAN with a U was up to 1.5 eV too narrow. We have tested no fluoride, whose gap may be several eV too narrow.", "r²SCAN+U+rVV10 can choose the wrong magnetic order, or give one to a crystal that really has none."], "caution": "Some of these results are doubtful; see the notes after them.", "values": {"electron_mass_mₑ": "over 50", "electron_masses_by_direction_mₑ": {"along b": 37, "along c": "over 50", "normal to the bc plane": "over 50"}, "electron_mass_within_layers_mₑ": "over 50", "electron_density_of_states_mass_mₑ": 33, "effective_density_of_conduction_states_at_300_K_per_cm3": 4.7e+21, "conduction_bottom_at": "Γ", "distance_to_the_next_conduction_band_of_its_spin_eV": 0.0, "distance_to_the_conduction_bottom_of_the_other_spin_eV": 0.0, "hole_mass_mₑ": 20, "hole_masses_by_direction_mₑ": {"along b": 12, "along c": 14, "normal to the bc plane": "over 50"}, "hole_mass_within_layers_mₑ": 13, "hole_density_of_states_mass_mₑ": 8.3, "effective_density_of_valence_states_at_300_K_per_cm3": 6e+20, "valence_top_at": "Γ", "distance_to_the_next_valence_band_of_its_spin_eV": 0.0, "distance_to_the_valence_top_of_the_other_spin_eV": 0.06}, "structure": {"cell": {"a": 10.814, "b": 6.94, "c": 8.74, "beta": 94.61}, "sites": [["Ce", "4e", 0.4529, 0.1542, 0.8231], ["Ni", "2a", 0, 0, 0], ["O", "4e", 0.0279, 0.2233, 0.4303], ["O", "4e", 0.1016, 0.6191, 0.3327], ["O", "4e", 0.1628, 0.014, 0.1365], ["O", "4e", 0.2127, 0.5691, 0.9624], ["H", "4e", 0.0188, 0.6791, 0.1643], ["H", "4e", 0.0991, 0.1378, 0.4506], ["H", "4e", 0.1447, 0.7358, 0.3774], ["H", "4e", 0.1651, 0.5237, 0.3109], ["H", "4e", 0.1838, 0.1361, 0.1881], ["H", "4e", 0.2383, 0.5211, 0.5892], ["H", "4e", 0.2593, 0.5948, 0.0602], ["H", "4e", 0.2778, 0.5379, 0.8954], ["F", "4e", 0.2509, 0.1669, 0.7824], ["F", "4e", 0.3839, 0.6442, 0.2069], ["F", "4e", 0.3847, 0.5644, 0.4982], ["F", "4e", 0.3974, 0.0278, 0.2866], ["F", "4e", 0.4298, 0.2033, 0.5619]], "relaxed_in": "r²SCAN+U+rVV10 (U = 2.4 eV on Ni)", "starting_structure": "a measured one from the Crystallography Open Database"}, "ground_state": {"method": "r²SCAN+U+rVV10", "program": "dft", "energy_above_hull_meV_per_atom": 0, "magnetic_order": "ferromagnetic", "kind_of_order_is_decided_in_this_method": false}, "notes_on_the_results": {"notes": ["Electrons, whose edge lies at Γ: 36.9 mₑ along b, 97 along c and over 12000 normal to the bc plane, with a harmonic mean of 80. Within the layers the mass runs from 36.9 mₑ along b to 97 along c, with a harmonic mean of 54, or 42.5 with the heavier counted as 50. Their density-of-states mass, that of one band with both spins which would hold as many carriers as all their valleys do, is 32.8 mₑ. At the edge's own wavevector, the next band of its spin lies 0.01 eV higher. Among the states within 0.1 eV of the edge, that vertical distance falls to zero. The other spin's edge lies at about the same level.", "Holes, whose edge lies at Γ: 12.1 mₑ along b, 14.5 along c and 480 normal to the bc plane, with a harmonic mean of 19.5. Within the layers the mass runs from 12.1 mₑ along b to 14.5 along c, with a harmonic mean of 13.2. Their density-of-states mass, that of one band with both spins which would hold as many carriers as all their valleys do, is 8.28 mₑ. At the edge's own wavevector, the next band of its spin lies 0.10 eV lower. Among the states within 0.1 eV of the edge, that vertical distance falls to zero. The other spin's edge lies about 0.06 eV lower.", "HSE06 puts the valence top at zone-boundary point k = (0, 0.5, 0.5), so the holes' masses may differ from these.", "The gap of these bands, 0.90 eV, is well under HSE06's, 2.15, but HSE06 can overstate the gaps of such compounds, so either may be the nearer.", "The conduction band may be cerium's 4f, which r²SCAN misplaces.", "A check of the slopes at some points suggests that the interpolation makes the electrons about 11% too heavy.", "The remaining notes are on the crystal's structure and ground state.", "The magnetic order is undecided, since the lowest states are too close to rank with confidence."], "on_the_method": {"known_error": "We have no test on magnets or on bands as narrow as its electrons' and holes', whose masses depend strongly on the functional and the U, and whose real carriers often hop as small polarons."}}, "run_times": {"this_property": ["r²SCAN+U+rVV10 single point with band energies, 8 runs (74 atoms, 72 k-points, spin-polarised): from 3.1 min (bands at 1 k-point) to 7.0 min (bands at 160 k-points) on 16 vCPUs (AMD EPYC), summing to 42 min.", "BoltzTraP2, band interpolation and Boltzmann transport (74 atoms, 65 bands, 134 irreducible k-points): 12 s on 4 vCPUs (AMD EPYC).", "Together these used 11 vCPU-hours."]}}